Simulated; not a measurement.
{"formula": "PtTe2", "space_group": "P6_3mc", "property": "electric field gradients and quadrupole couplings", "method": {"name": "r²SCAN+rVV10", "program": "dft", "known_error": "These runs use's own PAW data, which differ from the ground state's."}, "notes": ["The gradients are for atoms at rest. Vzz is the tensor's principal value of largest size. A site's number counts its element's sites in the structure's order.", "Spin–orbit coupling is left out, which can move the gradients at and beside Pt and Te. In our tests it moved some heavy elements' by next to nothing, and Bi's in Bi₂Se₃ by over half.", "We haven't compared a gradient at Pt with measurement, so the known error doesn't cover it."], "caution": "Some of these results are doubtful; see the notes after them.", "values": {"sites": {"Pt": {"Vzz_1e21_V_per_m2": 8.79, "asymmetry": 0.0, "Vzz_axis": "along c"}, "Te1": {"Vzz_1e21_V_per_m2": -2.76, "asymmetry": 0.0}, "Te2": {"Vzz_1e21_V_per_m2": -5.09, "asymmetry": 0.0}}}, "structure": {"cell": {"a": 3.996, "c": 11.446}, "sites": [["Pt", "2b", "1/3", "2/3", 0], ["Te", "2a", 0, 0, 0.1216], ["Te", "2b", "1/3", "2/3", 0.3792]], "relaxed_in": "r²SCAN+rVV10", "starting_structure": "a calculated one from the Open Quantum Materials Database"}, "ground_state": {"method": "r²SCAN+rVV10", "program": "dft", "energy_above_hull_meV_per_atom": 13, "magnetic_order": "none"}, "notes_on_the_results": {"notes": ["By Löwdin's projections in the DFT code, Pt's d orbitals hold 8.90 electrons, and dxy + dx²−y² − (dxz + dyz)/2 − dz² is −0.03, with z along the axis of Vzz. These counts move charge from anions to cations, so they compare only between sites with like neighbours, and to about 0.03 electron. A positive imbalance makes Vzz more positive, but uneven p orbitals, which aren't counted, often outweigh it.", "The gradient at Pt is what is left of large parts that cancel.", "At Te1 and Te2, a coarser mesh of k-points may change the gradient by up to a quarter, or by 0.04 × 10²¹ V/m² where it is small.", "The remaining notes are on the crystal's structure and ground state.", "The crystal lies 13 meV per atom above another structure of this formula, a measured one (COD 1537197) in space group P-3m1."]}, "run_times": {"this_property": ["r²SCAN+rVV10 single point with electric field gradients (6 atoms, 3,087 k-points): 76 s on 4 vCPUs (Intel Xeon).", "r²SCAN+rVV10 single point with electric field gradients on a coarser k-mesh as a check (6 atoms, 1,536 k-points): 62 s on 4 vCPUs (Intel Xeon).", "r²SCAN+rVV10 single point (6 atoms, 735 k-points): 21 s on 4 vCPUs (AMD EPYC).", "Together these used 11 vCPU-minutes."]}}